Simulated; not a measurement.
{"material": "Hf0.5Zr0.5O2 with Nb on 12.5% of the cation sites and compensating vacancies on 3.12% of the cation sites, stress-free", "wanted": "its permittivity, stiffness and piezoelectric constants", "series": ["Fluorite oxides with 4 Nb on cation sites and 1 cation vacancy, in a cell of 32 formula units, stress-free: the host changes", "Hf0.5Zr0.5O2 with 4 X on cation sites and 1 cation vacancy, in a cell of 32 formula units, stress-free: the element X changes"], "method": "Plane-wave PAW DFT in our DFT code, at 0 K, in a neutral periodic cell of 32 formula units, Zr14Hf13Nb4O64, with a smooth cutoff centred at 570 eV (510 in HSE06). Structures were searched with the learned potential PET-MAD, and relaxed on the forces of r²SCAN+rVV10. The cations are in one fixed quasi-random arrangement. Vacancies and guest anions are on the lowest sites that a search of each stress-free phase found. The search for the tetragonal phase leans against forms in which Hf and Zr lose their eighth bond, so such a form can lie lower. The cell's edges are relaxed and its angles held, but for the monoclinic one. Values in r²SCAN, PBEsol, LDA and HSE06 are each relaxed again in that functional, on its own lattice. Gaps are between the last filled and the first empty level on four k-points that include Γ, after a search for lower electronic states. Optical permittivities and Born charges are by perturbation theory, on k-points that our DFT code refines. The ions' harmonic response, the stiffness and the Berry phases are by finite differences on the k-point (¼, ¼, ¼), and in HSE06 on those four points.", "definitions": "Permittivities are relative and at fixed strain, stiffnesses are at fixed field, and piezoelectric constants are the proper ones. All are those of one domain, with no part from moving walls, hopping defects or a change of phase. Axes 1, 2 and 3 are x, y and z, which lie along or near each cell's a, b and c. In the polar phase a is the long axis, and c points along the polarisation as counted from the fluorite structure. The tetragonal phase has a cell like the fluorite's, and its fourfold axis is that of its largest shift, which is usually a. d33f is along c, with the plane across it clamped. A mean is a third of the trace. The effective polar frequency is that at which one vibration with all the Born charges' strength would give the ions' part of the permittivity. The shifts are means along axis 3, for a field or a strain along it, and linearity is tested only there. Coordinations are Hoppe's effective ones.", "known_errors": ["Mean errors of r²SCAN+rVV10 against measurements at room temperature, with marks that were set beforehand: monoclinic and polar fluorites' static permittivity, 17% on 4 values (mark 25%); bulk yttria-stabilised zirconia's static permittivity, 21% on 4 values (mark 20%) and 44% on 1 change with doping, which misses; doped tetragonal and cubic films' static permittivity, 41% on 6 values (mark 25%), which misses; yttria-stabilised zirconia's optical permittivity, 9% on 1 value (mark 10%).", "For HfO2 and its alloys alone, the sizes were off by these amounts: static permittivity −31 to +145% (8 values).", "For ZrO2 and its alloys alone, the sizes were off by these amounts: static permittivity −11 to +27% (6 values); optical permittivity +9% (1 value).", "Laboratories differ by up to about half on these permittivities. Stiffnesses, piezoelectric constants, strained films and uncompensated vacancies weren't checked against measurements.", "Against denser k-meshes, in one or two doped cells, the semilocal permittivities, stiffnesses and e33 moved by 0.2% at most, and the shears' e by under 2%, but the one k-point splits tetragonal HfO2's two equal principal values by up to 6%.", "In 16 polar cells VASP, along our DFT code's patterns of shifts, differed on average by 2.9% in the ions' part of ε33, 3.7% in e33 and 0.6% in C33.", "In 3 doped hafnias, the standard deviation between two or three quasi-random arrangements was 0 to 2% in the monoclinic phase's mean static permittivity, 1 to 5% in the polar one's, 18 to 39% in the tetragonal one's and 7 to 43% in e33.", "In 5 doped zirconias, the standard deviation between two or three quasi-random arrangements was 0 to 1% in the monoclinic phase's mean static permittivity, 1 to 10% in the polar one's, 2 to 7% in the tetragonal one's and 3 to 32% in e33."], "doubts": ["Some of these results are doubtful; see the notes after them."], "phases": {"polar orthorhombic (Pca2₁)": {"mean_static_permittivity": {"r²SCAN+rVV10": 25.4, "r²SCAN": 26.3, "PBEsol": 26.7, "LDA": 23.8, "HSE06": 25.6}, "static_permittivity_11_22_33": {"r²SCAN+rVV10": [22.0, 25.8, 28.2], "r²SCAN": [22.6, 26.9, 29.4], "PBEsol": [23.4, 27.8, 29.0], "LDA": [21.8, 25.4, 24.2], "HSE06": [21.7, 26.1, 28.9]}, "mean_optical_permittivity": {"r²SCAN+rVV10": 5.05, "r²SCAN": 5.02, "PBEsol": 5.51, "LDA": 5.52, "HSE06": 4.65}, "e33_C_per_m2": {"r²SCAN+rVV10": -1.92, "r²SCAN": -1.74, "PBEsol": -1.85, "LDA": -1.5, "HSE06": -1.79}, "e31_C_per_m2": {"r²SCAN+rVV10": -2.56, "r²SCAN": -3.17, "PBEsol": -2.4, "LDA": -1.5, "HSE06": -3.59}, "e32_C_per_m2": {"r²SCAN+rVV10": -2.33, "r²SCAN": -2.4, "PBEsol": -2.22, "LDA": -1.52, "HSE06": -2.36}, "e15_C_per_m2": {"r²SCAN+rVV10": -0.34, "r²SCAN": -0.43, "PBEsol": -0.33, "LDA": -0.2, "HSE06": -0.52}, "e24_C_per_m2": {"r²SCAN+rVV10": 0.47, "r²SCAN": 0.49, "PBEsol": 0.46, "LDA": 0.63, "HSE06": 0.4}, "d33_pm_per_V": {"r²SCAN+rVV10": -3.2, "r²SCAN": -2.1, "PBEsol": -3.3, "LDA": -2.8, "HSE06": -2.4}, "d31_pm_per_V": {"r²SCAN+rVV10": -5.7, "r²SCAN": -9.7, "PBEsol": -5.4, "LDA": -2.2, "HSE06": -13.5}, "d32_pm_per_V": {"r²SCAN+rVV10": -4.1, "r²SCAN": -3.8, "PBEsol": -4.1, "LDA": -2.3, "HSE06": -3.1}, "d15_pm_per_V": {"r²SCAN+rVV10": -4.1, "r²SCAN": -5.8, "PBEsol": -4.2, "LDA": -2.2, "HSE06": -7.4}, "d24_pm_per_V": {"r²SCAN+rVV10": 5.4, "r²SCAN": 5.8, "PBEsol": 5.7, "LDA": 7.5, "HSE06": 4.2}, "d33f_pm_per_V": {"r²SCAN+rVV10": -5.86, "r²SCAN": -5.21, "PBEsol": -5.97, "LDA": -4.3, "HSE06": -5.33}, "C11_C22_C33_GPa": {"r²SCAN+rVV10": [335, 349, 346], "r²SCAN": [289, 347, 351], "PBEsol": [326, 336, 331], "LDA": [379, 367, 353], "HSE06": [253, 356, 357]}, "C23_C13_C12_GPa": {"r²SCAN+rVV10": [107, 88, 121], "r²SCAN": [107, 73, 100], "PBEsol": [104, 89, 121], "LDA": [125, 117, 154], "HSE06": [106, 57, 87]}, "C44_C55_C66_GPa": {"r²SCAN+rVV10": [80, 84, 122], "r²SCAN": [79, 76, 115], "PBEsol": [74, 79, 116], "LDA": [84, 91, 129], "HSE06": [81, 71, 113]}, "Hill_bulk_and_shear_moduli_GPa": {"r²SCAN+rVV10": [183, 103], "r²SCAN": [170, 98], "PBEsol": [179, 97], "LDA": [210, 106], "HSE06": [158, 97]}, "gap_eV": {"r²SCAN+rVV10": 3.32, "r²SCAN": 3.35, "PBEsol": 2.94, "LDA": 2.94, "HSE06": 4.58}, "lattice_constants_A": {"r²SCAN+rVV10": [5.247, 5.012, 5.054], "r²SCAN": [5.269, 5.027, 5.071], "PBEsol": [5.238, 5.007, 5.047], "LDA": [5.191, 4.969, 5.003], "HSE06": [5.263, 5.021, 5.065]}, "what_explains_them_in_r²SCAN+rVV10": {"volume_per_cation_site_A3": 33.23, "density_g_per_cm3": 7.797, "by_element": {"Nb": {"coordination": 5.9, "bond_A": 2.02, "bader_charge_e": 2.86, "mean_born_charge_e": 6.13, "shift_against_O_pm_per_MV_per_cm": 0.99, "shift_against_O_pm_per_percent_of_strain": -1.25}, "Hf": {"coordination": 6.7, "bond_A": 2.127, "bader_charge_e": 2.73, "mean_born_charge_e": 5.31, "shift_against_O_pm_per_MV_per_cm": 0.85, "shift_against_O_pm_per_percent_of_strain": -1.17}, "Zr": {"coordination": 6.6, "bond_A": 2.139, "bader_charge_e": 2.69, "mean_born_charge_e": 5.35, "shift_against_O_pm_per_MV_per_cm": 1.02, "shift_against_O_pm_per_percent_of_strain": -1.44}, "O": {"coordination": 3.2, "bond_A": 2.114, "bader_charge_e": -1.32, "mean_born_charge_e": -2.63}}, "largest_shear_stress_that_the_held_shape_leaves_GPa": 0.4, "anions'_mean_polar_shift_A": 0.298, "vacancies'_and_guest_anions'_sites": [{"what": "cation vacancy", "bonded_sites": ["O", "O", "O", "O", "O", "O", "O"], "nearest_dopant_A": 3.7}], "effective_polar_frequency_per_cm": 298, "ions'_part_of_the_permittivity_33": {"linear": 23.3, "between fields of ±1 MV/cm": 23.2}, "with_the_ions_clamped": {"e33_C_per_m2": 0.62, "C33_GPa": 431}, "ions'_part_of_e33_C_per_m2": {"linear": -2.54, "between strains of ±0.5%": -2.51}}}, "tetragonal (P4₂/nmc)": {"mean_static_permittivity": {"r²SCAN+rVV10": 44.9, "r²SCAN": 60.2, "PBEsol": 47.1, "LDA": 45.7, "HSE06": 51.5}, "static_permittivity's_principal_values": {"r²SCAN+rVV10": [20.8, 55.0, 58.9], "r²SCAN": [20.5, 51.1, 108.9], "PBEsol": [22.4, 56.7, 62.2], "LDA": [22.6, 49.8, 64.7], "HSE06": [20.5, 44.8, 89.1]}, "mean_optical_permittivity": {"r²SCAN+rVV10": 5.06, "r²SCAN": 5.02, "PBEsol": 5.53, "LDA": 5.57, "HSE06": 4.67}, "Hill_bulk_and_shear_moduli_GPa": {"r²SCAN+rVV10": [190, 52]}, "gap_eV": {"r²SCAN+rVV10": 3.56, "r²SCAN": 3.63, "PBEsol": 3.15, "LDA": 3.08, "HSE06": 4.82}, "lattice_constants_A": {"r²SCAN+rVV10": [5.2, 5.052, 5.066], "r²SCAN": [5.228, 5.064, 5.08], "PBEsol": [5.184, 5.047, 5.06], "LDA": [5.112, 5.012, 5.013], "HSE06": [5.214, 5.055, 5.071]}, "share_of_Hf_and_Zr_with_eight_bonds_of_those_that_vacancies_allow": {"r²SCAN+rVV10": 0.63, "r²SCAN": 0.59, "PBEsol": 0.56, "LDA": 0.78, "HSE06": 0.67}, "what_explains_them_in_r²SCAN+rVV10": {"volume_per_cation_site_A3": 33.27, "density_g_per_cm3": 7.788, "by_element": {"Nb": {"coordination": 5.3, "bond_A": 1.968, "bader_charge_e": 2.86, "mean_born_charge_e": 6.28, "shift_against_O_pm_per_MV_per_cm": 1.91}, "Hf": {"coordination": 6.8, "bond_A": 2.144, "bader_charge_e": 2.75, "mean_born_charge_e": 5.4, "shift_against_O_pm_per_MV_per_cm": 3.6}, "Zr": {"coordination": 6.4, "bond_A": 2.136, "bader_charge_e": 2.69, "mean_born_charge_e": 5.4, "shift_against_O_pm_per_MV_per_cm": 2.44}, "O": {"coordination": 3.1, "bond_A": 2.113, "bader_charge_e": -1.33, "mean_born_charge_e": -2.67}}, "largest_shear_stress_that_the_held_shape_leaves_GPa": 0.4, "anions'_mean_tetragonal_shift_along_a_b_c_A": [0.29, 0.03, 0.07], "vacancies'_and_guest_anions'_sites": [{"what": "cation vacancy", "bonded_sites": ["O", "O", "O", "O", "O", "O", "O", "O"], "nearest_dopant_A": 3.6}], "effective_polar_frequency_per_cm": 214, "ions'_part_of_the_permittivity_33": {"linear": 53.1, "between fields of ±1 MV/cm": 68.5}}}, "monoclinic (P2₁/c)": {"mean_static_permittivity": {"r²SCAN+rVV10": 19.7, "r²SCAN": 20.2, "PBEsol": 20.6, "LDA": 19.5, "HSE06": 19.6}, "static_permittivity's_principal_values": {"r²SCAN+rVV10": [16.2, 20.7, 22.2], "r²SCAN": [16.6, 21.1, 22.8], "PBEsol": [17.0, 21.6, 23.3], "LDA": [16.0, 20.5, 22.0], "HSE06": [16.4, 20.2, 22.2]}, "mean_optical_permittivity": {"r²SCAN+rVV10": 4.89, "r²SCAN": 4.85, "PBEsol": 5.3, "LDA": 5.31, "HSE06": 4.5}, "Hill_bulk_and_shear_moduli_GPa": {"r²SCAN+rVV10": [170, 92]}, "gap_eV": {"r²SCAN+rVV10": 3.53, "r²SCAN": 3.53, "PBEsol": 3.09, "LDA": 3.1, "HSE06": 4.71}, "lattice_constants_A": {"r²SCAN+rVV10": [5.255, 5.089, 5.195], "r²SCAN": [5.293, 5.115, 5.193], "PBEsol": [5.263, 5.094, 5.182], "LDA": [5.207, 5.048, 5.148], "HSE06": [5.293, 5.12, 5.174]}, "what_explains_them_in_r²SCAN+rVV10": {"angles_deg": [90.0, 90.0, 99.3], "volume_per_cation_site_A3": 34.28, "density_g_per_cm3": 7.559, "by_element": {"Nb": {"coordination": 5.6, "bond_A": 2.001, "bader_charge_e": 2.85, "mean_born_charge_e": 5.99, "shift_against_O_pm_per_MV_per_cm": 0.66}, "Hf": {"coordination": 6.8, "bond_A": 2.124, "bader_charge_e": 2.72, "mean_born_charge_e": 5.25, "shift_against_O_pm_per_MV_per_cm": 0.54}, "Zr": {"coordination": 6.7, "bond_A": 2.136, "bader_charge_e": 2.68, "mean_born_charge_e": 5.31, "shift_against_O_pm_per_MV_per_cm": 0.57}, "O": {"coordination": 3.3, "bond_A": 2.113, "bader_charge_e": -1.32, "mean_born_charge_e": -2.6}}, "vacancies'_and_guest_anions'_sites": [{"what": "cation vacancy", "bonded_sites": ["O", "O", "O", "O", "O", "O", "O"], "nearest_dopant_A": 3.3}], "effective_polar_frequency_per_cm": 344, "ions'_part_of_the_permittivity_33": {"linear": 16.2, "between fields of ±1 MV/cm": 16.2}}}}, "changes": {"from": "Hf0.5Zr0.5O2, stress-free", "the polar phase's mean static permittivity": {"r²SCAN+rVV10": 2.5, "r²SCAN": 2.7, "PBEsol": 2.5, "LDA": 1.1, "HSE06": 2.9, "methods_agree_on_the_sign": "yes"}, "the polar phase's e33, in C/m²": {"r²SCAN+rVV10": -0.4, "r²SCAN": -0.37, "PBEsol": -0.41, "LDA": 0.11, "HSE06": -0.44, "methods_agree_on_the_sign": "no"}, "the polar phase's d33 with its plane clamped, in pm/V": {"r²SCAN+rVV10": -1.98, "r²SCAN": -1.73, "PBEsol": -2.15, "LDA": -0.14, "HSE06": -2.01, "methods_agree_on_the_sign": "yes"}, "the tetragonal phase's mean static permittivity": {"r²SCAN+rVV10": -15.3, "r²SCAN": -17.1, "PBEsol": -16.3, "LDA": -0.5, "HSE06": -11.4, "methods_agree_on_the_sign": "yes"}, "the monoclinic phase's mean static permittivity": {"r²SCAN+rVV10": 1.2, "r²SCAN": 1.4, "PBEsol": 1.2, "LDA": 1.0, "HSE06": 1.5, "methods_agree_on_the_sign": "yes"}}, "r²SCAN+rVV10_structure_of_the_polar_phase": {"cell_A": [[10.495, 0.0, 0.0], [0.0, 10.024, 0.0], [0.0, 0.0, 10.108]], "fractional_positions": {"Nb": "0.9768 0.9929 0.0020; 0.7732 0.5017 0.7396; 0.4842 0.4969 0.5017; 0.5177 0.2603 0.2517", "Hf": "0.9808 0.9859 0.4998; 0.0151 0.7622 0.2558; 0.9829 0.4929 0.4995; 0.0152 0.2554 0.7475; 0.7360 0.2592 0.4998; 0.5166 0.7590 0.7497; 0.5198 0.7644 0.2519; 0.4833 0.4909 0.9957; 0.5199 0.2572 0.7479; 0.2646 0.9907 0.2486; 0.2318 0.7580 0.0027; 0.2353 0.7604 0.4986; 0.2355 0.2561 0.9963", "Zr": "0.0137 0.7621 0.7494; 0.9865 0.4903 0.9982; 0.0127 0.2608 0.2534; 0.7619 0.9807 0.7445; 0.7660 0.9821 0.2612; 0.7295 0.7555 0.0099; 0.7672 0.4997 0.2452; 0.7332 0.2601 0.9968; 0.4844 0.9907 0.0001; 0.4916 0.9851 0.5057; 0.2660 0.9904 0.7503; 0.2644 0.4928 0.7486; 0.2662 0.4912 0.2504; 0.2343 0.2552 0.4993", "O": "0.8643 0.8518 0.8813; 0.8948 0.8694 0.6363; 0.8797 0.8586 0.3715; 0.8854 0.8579 0.1237; 0.9360 0.5853 0.8138; 0.8190 0.5810 0.5833; 0.9385 0.5872 0.3166; 0.8165 0.5816 0.0569; 0.8618 0.3593 0.8661; 0.8860 0.3490 0.6220; 0.8644 0.3594 0.3753; 0.8848 0.3509 0.1205; 0.9349 0.0888 0.8324; 0.8145 0.0909 0.5680; 0.9279 0.0974 0.3236; 0.8179 0.0847 0.0659; 0.6164 0.8847 0.8790; 0.6175 0.9021 0.6353; 0.6106 0.9076 0.3675; 0.6306 0.9006 0.1240; 0.6856 0.6491 0.8155; 0.5541 0.6430 0.5732; 0.6901 0.6741 0.2663; 0.5543 0.6659 0.0545; 0.6139 0.3914 0.8744; 0.6395 0.3961 0.6265; 0.6091 0.3991 0.3765; 0.6307 0.3961 0.1262; 0.6828 0.1553 0.8207; 0.5669 0.1657 0.5651; 0.6800 0.1710 0.3119; 0.5628 0.1650 0.0749; 0.3650 0.8538 0.8757; 0.3803 0.8441 0.6249; 0.3681 0.8623 0.3757; 0.3802 0.8542 0.1266; 0.4322 0.5872 0.8158; 0.3127 0.5810 0.5574; 0.4391 0.5909 0.3277; 0.3135 0.5854 0.0684; 0.3645 0.3527 0.8732; 0.3918 0.3616 0.6212; 0.3707 0.3525 0.3711; 0.3886 0.3508 0.1260; 0.4357 0.0890 0.8181; 0.3203 0.0889 0.5690; 0.4342 0.1039 0.3068; 0.3122 0.0866 0.0650; 0.1105 0.8984 0.8812; 0.1375 0.8925 0.6258; 0.1227 0.8977 0.3766; 0.1280 0.8980 0.1257; 0.1847 0.6614 0.8219; 0.0683 0.6603 0.5670; 0.1877 0.6643 0.3150; 0.0647 0.6606 0.0693; 0.1147 0.3901 0.8731; 0.1334 0.3917 0.6243; 0.1175 0.3959 0.3753; 0.1364 0.3871 0.1236; 0.1848 0.1604 0.8169; 0.0681 0.1564 0.5708; 0.1830 0.1604 0.3167; 0.0623 0.1492 0.0638"}}, "notes_on_the_results": {"doubts": ["In every method the tetragonal cell has distorted with the cell's own period, and only 56 to 78% of the Hf and Zr that could have eight bonds keep them. That can halve its permittivity.", "The tetragonal phase's ions don't respond linearly to fields of ±1 MV/cm in r²SCAN+rVV10, so its linear values may hold only for much smaller ones."]}, "run_times": ["one phase's search with PET-MAD, and its r²SCAN+rVV10 relaxations in our DFT code, 6 runs (95 atoms): 549 to 2,560 s each on 8 vCPUs (AMD EPYC, Intel Xeon).", "r²SCAN+rVV10 relaxations and responses to fields and strains, for 3 phases, in our DFT code (95 atoms): 4,328 s on 16 vCPUs (AMD EPYC).", "the phases relaxed again in r²SCAN, in our DFT code, with steps from PET-MAD (95 atoms): 238 s on 8 vCPUs (AMD EPYC).", "r²SCAN relaxations and responses to fields and strains, for 3 phases, in our DFT code (95 atoms): 2,201 s on 16 vCPUs (AMD EPYC).", "the phases relaxed again in PBEsol, in our DFT code, with steps from PET-MAD (95 atoms): 147 s on 8 vCPUs (AMD EPYC).", "PBEsol relaxations and responses to fields and strains, for 3 phases, in our DFT code (95 atoms): 1,622 s on 16 vCPUs (Intel Xeon).", "the phases relaxed again in LDA, in our DFT code, with steps from PET-MAD (95 atoms): 233 s on 8 vCPUs (AMD EPYC).", "LDA relaxations and responses to fields and strains, for 3 phases, in our DFT code (95 atoms): 1,246 s on 16 vCPUs (AMD EPYC).", "HSE06 relaxations and responses to fields and strains, for 3 phases, in our DFT code (95 atoms): 491 s on one H200."]}